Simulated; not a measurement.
{"formula": "Si3P4", "space_group": "P-43m", "property": "point defect", "of": {"defect": "P on Si's site"}, "method": {"name": "HSE06 supercell at one k-point, with the atoms held where r²SCAN left them after a search in PBEsol, and corrected for its size", "program": "VASP 6.6.1, with our DFT code for the band gap and the permittivities, and pydefect 0.10.1 for the correction"}, "notes": ["Charges from +1 to −1 were calculated, in a supercell of 56 atoms whose images lie 10.2 Å apart. There, at one mean-value k-point, away from Γ, VASP relaxed ten defect structures with PBEsol, and then, with r²SCAN, the best at each charge that the defect held. A relaxation stops, often at its first step in the second functional, once it is predicted to gain under 4 meV more in the first or 8 meV in the second, and that gain is counted. One that runs out of steps may have up to 50 meV left. The size correction (after Kumagai and Oba) uses a static permittivity of 13.1.", "Only the nearest neighbours are listed, so longer bonds may be left out.", "A shallow level's depth isn't the hybrid's own, since the model takes its mass and permittivity from the study in r²SCAN."], "caution": "Some of these results are doubtful; see the notes after them.", "values": {"host_band_gap_eV": 1.02, "stable_charges": [1, 0], "further_charges_may_be_stable": true, "transition_levels": [{"charges": "+1/0", "above_valence_band_eV": 0.97, "below_conduction_band_eV": 0.04, "kind": "shallow donor"}]}, "structure": {"cell": {"a": 5.083}, "sites": [["Si", "3c", 0, 0.5, 0.5], ["P", "4e", 0.2274, 0.2274, 0.2274]], "relaxed_in": "r²SCAN", "starting_structure": "a calculated one from the Alexandria database"}, "ground_state": {"method": "r²SCAN", "program": "our DFT code", "energy_above_hull_meV_per_atom": 31, "magnetic_order": "none"}, "notes_on_the_results": {"notes": ["VASP then ran HSE06 on two of the defect's structures and on the perfect cell, with the atoms held. Those are the states that were stable in r²SCAN or might become so, and the hybrid hasn't tested any other charge. The valence-band top is the perfect cell's highest level, moved by r²SCAN's step from its k-point to the true top, and the gap of 1.0 eV is HSE06's by our DFT code.", "As the Fermi level rises through the gap, the defect's charge goes from +1 to 0. (+1/0) is shallow: no deeper state of its electron was found, and a hydrogen-like model with a calculated band mass of 0.54 free-electron masses binds it by roughly 0.043 eV. No negative state was found to be stable in the gap.", "Counting from the valence-band top, the study from r²SCAN's energies, in the same gap, has (+1/0) shallow, about 0.043 eV from the conduction-band bottom by a hydrogen-like model.", "At a charge of +1, it has 4 P at 2.23 to 2.28 Å, where Si had 4 P at 2.27 Å.", "In HSE06 some of the charge is in a band at a charge of 0, so that state is left out.", "At a charge of −1 the extra electrons spread widely from each of the search's usual starting structures that settled in PBEsol, whose conduction band lies too low. So four distorted starting structures were relaxed again at a k-point where that band lies 0.56 eV higher. None gave a settled structure with those electrons localised in the gap. A DX centre isn't ruled out.", "These further numbers aren't settled. A state at a charge of 0 isn't counted, since some of the charge is in a band. If it is counted, then by HSE06's own states, at +1 and 0, (+1/0) lies 0.06 eV below the conduction-band bottom. The energy of so spread an electron depends on the cell. At its one k-point, the perfect crystal's lowest empty level lies 0.37 eV above the conduction-band bottom, and the electron gains up to 0.12 eV by exchange with itself.", "The remaining notes are on the crystal's structure and ground state.", "At its size, the gap in r²SCAN is typically 20 to 40% too narrow, by our tests, and can be under half the real one."], "on_the_method": {"known_error": "This sort of defect wasn't checked systematically, but donors' levels deeper than 0.1 eV were 0.3 eV from measured ones on average, and anion vacancies' 0.5 eV."}}, "run_times": {"this_property": ["Our DFT code, r²SCAN single point (7 atoms, 5×5×5 k-mesh): 3 s on 4 vCPUs (Intel Xeon 6975P-C).", "Our DFT code, HSE06 single point with band energies (7 atoms, 108 k-points, bands at 2 k-points): 15 s on 16 vCPUs (AMD EPYC).", "Our DFT code, r²SCAN single point with band energies (7 atoms, 128 k-points, bands at 4 k-points): 4 s on 4 vCPUs (AMD EPYC).", "Our DFT code, r²SCAN DFPT Γ-point phonons, permittivity and Born charges with their ground state (7 atoms, 500 k-points, 14×14×14 k-mesh for the density and further k-points of its own for the field's response): 45 s on 16 vCPUs (AMD EPYC).", "pydefect, finite-size charge corrections, 10 runs: 2 to 3 s each on 4 vCPUs (AMD EPYC), summing to 21 s.", "Its runs, timed or not, include those on the perfect crystal, and the semilocal search for the defect's structures."]}}